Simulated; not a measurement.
{"formula": "ReBr2Cl3", "space_group": "P-1", "property": "relaxed structure and formation energy", "method": {"name": "r²SCAN+rVV10", "program": "dft", "known_error": "On crystals of molecules or chains in our tests, it missed measured formation enthalpies by 0.07 eV per atom and volumes by 3% on average. Its competing phases and elements may have used any of our builds. Put on one zero, their energies agreed within 0.13 meV per atom in nine of ten, but about one magnetic run in fifty ended in another state."}, "notes": ["The values with spin–orbit coupling rest on a further run, with no atom moved and the spins started along c. All the others leave it out.", "The hull is built from a list of measured and predicted phases of these elements, in the same method. Most of those were relaxed by a learned potential and then loosely by DFT, which in a few left the potential's cell as it was.", "In our tests the cohesive energies of 22 transition metals missed by 0.4 eV per atom on average, and a compound carries its elements' errors in proportion.", "The states at the Fermi level are averaged over about 0.1 eV.", "The cohesive energy is relative to free atoms, and not to free molecules.", "A label such as Br1 counts that element's sites, in the structure's order.", "The formation energy is relative to hcp Re, solid Br₂ and Cl₂ molecules.", "Our list of phases has no other structure of this formula, so none was compared.", "The crystal's molecules are separate and have unpaired electrons, so the run could miss a gap that needs those to stay on their own molecules, or the molecules to distort or pair up.", "Without a U, r²SCAN+rVV10 can turn an insulating oxide or halide with moments into a metal.", "The magnetic orders were compared without spin–orbit coupling, which is strong on Re, and can change which is lowest.", "r²SCAN+rVV10 can give a metal moments that are too large, or that the real one lacks, and can choose the wrong order."], "structure": {"cell": {"a": 6.007, "b": 6.648, "c": 9.13, "alpha": 107.75, "beta": 90.9, "gamma": 114.88}, "sites": [["Re", "2i", 0.0956, 0.2016, 0.208], ["Br", "2i", 0.0885, 0.8179, 0.5631], ["Br", "2i", 0.4524, 0.5722, 0.3327], ["Cl", "2i", 0.1268, 0.6285, 0.8624], ["Cl", "2i", 0.2475, 0.1817, 0.9551], ["Cl", "2i", 0.2991, -0.0084, 0.2386]], "relaxed_in": "r²SCAN+rVV10", "before_relaxation": {"source": "a calculated one from the Open Quantum Materials Database", "space_group": "P-1", "cell": {"a": 6.388, "b": 6.905, "c": 9.392, "alpha": 109.09, "beta": 91.2, "gamma": 115.2}, "sites": [["Re", "2i", 0.0979, 0.2035, 0.2077], ["Br", "2i", 0.0741, 0.8168, 0.5692], ["Br", "2i", 0.4382, 0.5702, 0.3343], ["Cl", "2i", 0.1141, 0.6315, 0.8569], ["Cl", "2i", 0.2299, 0.1744, 0.9578], ["Cl", "2i", 0.2943, 0.004, 0.237]]}}, "values": {"formation_energy_eV_per_atom": -0.66, "energy_above_hull_meV_per_atom": 0, "cohesive_energy_eV_per_atom": 3.14, "band_gap_eV": 0.0, "states_at_fermi_level_per_eV_per_atom": 0.49, "unenhanced_sommerfeld_coefficient_mJ_per_K2_per_mol_of_atoms": 1.16, "density_g_per_cm3": 4.84, "volume_Å3_per_atom": 25.89, "magnetic_order": "ferromagnetic", "kind_of_order_is_decided_in_this_method": true, "net_moment_μB_per_formula_unit": 2.0, "formation_energy_with_spin_orbit_eV_per_atom": -0.654, "band_gap_with_spin_orbit_eV": 0.0, "states_at_fermi_level_with_spin_orbit_per_eV_per_atom": 0.52, "dimensions_of_bonding": 0, "is_polar": false, "nearest_neighbours_Å": {"Re–Cl": 2.27, "Re–Br": 2.39}, "neighbours": {"Re": "4 Cl (1 at 2.27, 1 at 2.28 and 2 at 2.48 Å) and 2 Br at 2.39 Å [ReCl₄Br₂ octahedron, angles 82 to 96°]", "Br1": "1 Re at 2.39 Å", "Br2": "1 Re at 2.39 Å", "Cl1": "1 Re at 2.27 Å", "Cl2": "2 Re at 2.48 Å (98° apart)", "Cl3": "1 Re at 2.28 Å"}, "shortest_distances_of_other_pairs_Å": {"Re–Re": 3.74}, "lowest_mixture_of_other_formulas": [{"formula": "ReBrCl4", "space_group": "P-1", "share_of_atoms": 0.75, "formation_energy_eV_per_atom": -0.762, "structure_is_from": "OQMD"}, {"formula": "ReBr5", "space_group": "P-1", "share_of_atoms": 0.25, "formation_energy_eV_per_atom": -0.356, "structure_is_from": "OQMD"}], "energy_above_that_mixture_meV_per_atom": 0}, "notes_on_the_results": {"notes": ["DFT reaches this structure both by itself and after a learned potential has taken the relaxation's first steps. No distortion of lower symmetry was looked for, except any that an order of spins or orbitals brings, so the crystal may be unstable against one.", "Through its 2 Br and 4 Cl, Re shares an edge with 1 Re.", "The strongest bonds, judged by their lengths, form separate Re₂Br₄Cl₆ groups, and the shortest contact between those is Cl–Cl at 3.48 Å."]}, "run_times": {"relaxation_and_ground_state": ["The learned potential PET-MAD, first guess at the structure, which DFT may not use (12 atoms): 18 s on 4 vCPUs (AMD EPYC).", "r²SCAN+rVV10 single point, 28 runs: from 6 s (12 atoms, 75 k-points, light settings) to 45 s (48 atoms, 30 k-points, spin-polarised, light settings) on 16 vCPUs, summing to 8.4 min.", "r²SCAN+rVV10 relaxation, 6 runs (spin-polarised): from 16 s (12 atoms, 60 k-points, 2 steps) to 1.8 min (24 atoms, 192 k-points, 5 steps) on 16 vCPUs (Intel Xeon), summing to 5.3 min.", "r²SCAN+rVV10 single point with band energies, 3 runs (12 atoms, 384 k-points, spin-polarised): from 43 s (bands at 15 k-points) to 50 s (bands at 45 k-points) on 16 vCPUs (Intel Xeon), summing to 2.4 min.", "r²SCAN+rVV10 single point with density of states (12 atoms, 75 k-points, 600-point k-mesh for the density of states, spin-polarised): 20 s on 16 vCPUs (Intel Xeon).", "r²SCAN+rVV10+SOC single point with density of states (12 atoms, 75 k-points, 600-point k-mesh for the density of states): 1.9 min on 16 vCPUs (Intel Xeon).", "Together these used 4.9 vCPU-hours."]}}